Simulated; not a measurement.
{"formula": "ScAlN2", "space_group": "Pmc2_1", "property": "point defect", "of": {"defect": "Fe on Sc's site"}, "method": {"name": "r²SCAN supercell at one k-point, searched from several starting structures in PBEsol, relaxed in VASP, given its energies by single points in our DFT code, corrected for its size, and set against HSE06's band edges", "program": "VASP 6.6.1 for the supercells' structures, with our DFT code for their energies, our DFT code for the band edges and the permittivity, and pydefect 0.10.1 for the correction", "known_error": "Twenty-nine levels of Ti to Cu, nearly all in tetrahedral semiconductors, were 0.2 eV from measured ones on average, but both in gaps of over 3.5 eV were 0.8 too high; formation energies were 0.5 eV off for Schottky and Frenkel pairs, nearly all in halides, and a like calculation of neutral oxygen vacancies was 0.8 eV off. All those tests but the oxygen vacancies' had VASP's energies for the supercells, and not our DFT code's. The cells weren't relaxed again in our DFT code, which would usually change the energies only slightly. A capture's relaxation and emission peak are more sensitive to that."}, "notes": ["Charges from +3 to −3 were calculated, in a supercell of 64 atoms whose images lie 9.9 Å apart. There, at one mean-value k-point, away from Γ, VASP relaxed 34 defect structures with PBEsol, and then, with r²SCAN, the best at each charge that the defect held. A relaxation stops, often at its first step in the second functional, once it is predicted to gain under 4 meV more in the first or 8 meV in the second, and that gain is counted. One that runs out of steps may have up to 50 meV left. The size correction (after Kumagai and Oba) uses a static permittivity of 9.8 to 15.4 by axis.", "The remaining notes are on the crystal's structure and ground state.", "The gap in r²SCAN is typically 20 to 30% too narrow, by our tests."], "caution": "Some of these results are doubtful; see the notes after them.", "structure": {"cell": {"a": 3.323, "b": 5.904, "c": 4.952}, "sites": [["Sc", "2a", 0, 0.1755, 0], ["Al", "2b", 0.5, 0.3403, 0.4814], ["N", "2a", 0, 0.1831, 0.5643], ["N", "2b", 0.5, 0.3594, 0.1015]], "relaxed_in": "r²SCAN", "starting_structure": "an ordered model of a disordered alloy, made by putting other elements into a structure from the Materials Project or the Crystallography Open Database and relaxing it with the learned potential PET-OMat"}, "values": {"host_band_gap_eV": 4.22, "stable_charges": [3, 2, 1, 0, -1, -2], "transition_levels": [{"charges": "+3/+2", "above_valence_band_eV": 0.08, "below_conduction_band_eV": 4.14}, {"charges": "+2/+1", "above_valence_band_eV": 0.55, "below_conduction_band_eV": 3.67}, {"charges": "+1/0", "above_valence_band_eV": 0.96, "below_conduction_band_eV": 3.27}, {"charges": "0/-1", "above_valence_band_eV": 3.02, "below_conduction_band_eV": 1.2}, {"charges": "-1/-2", "above_valence_band_eV": 4.08, "below_conduction_band_eV": 0.14}], "formation_energy_with_fermi_level_at_valence_band_top_eV": {"+3": -1.03, "+2": -0.95, "+1": -0.4, "0": 0.56, "-1": 3.58, "-2": 7.66, "-3": 12.14}, "formation_energy_with_fermi_level_in_mid_gap_eV": 0.56, "growth_for_these_energies": {"favours_the_defect": "most", "chemical_potentials_from_elements_at_0_K_eV": {"Fe": 0.0, "Sc": -3.33}, "in_equilibrium_with": ["the phases into which the crystal would decompose, in its place", "elemental Fe", "N₂ gas at 1000 K and 1 bar", "solid AlN from the Materials Project"]}, "unpaired_electrons": {"+3": 2, "+2": 3, "+1": 4, "0": 5, "-1": 4, "-2": 3}, "capture_of_a_carrier": {"charge_before": -1, "captures": "hole", "zero_phonon_line_eV": 3.02, "relaxation_energy_eV": 0.57, "mean_phonon_energy_meV": 73, "huang_rhys_factor": null, "classical_barrier_to_nonradiative_capture_eV": null, "emission_peak_if_radiative_eV": 2.45, "emission_width_at_300_K_eV": 0.51}}, "ground_state": {"method": "r²SCAN", "program": "our DFT code", "energy_above_hull_meV_per_atom": 197, "magnetic_order": "none"}, "notes_on_the_results": {"notes": ["Aligned by the mean electrostatic potential, HSE06's valence-band top lies 0.62 eV below r²SCAN's, and its conduction-band bottom 0.20 eV above r²SCAN's, whose gap is 3.41 eV with the supercell's settings. Unless it is said below, a deep level stays put while those edges move, so its depth changes by that edge's shift.", "The formation energies and levels are from single points in our DFT code with r²SCAN, at the same k-point, on the structures that VASP relaxed: the perfect cell's and the defect's at charges of +3, +2, +1, 0, −1, −2 and −3. The elements' energies are our DFT code's too, as the chemical potentials are. The structures, the spins, the orbitals that decide which states count and the relaxation that follows a capture are VASP's. So are r²SCAN's own gap and band edges above.", "At a charge of −1, with four unpaired electrons and 91% of the atoms' spin on one Fe, it has 4 N at 2.04 to 2.16 Å, where Sc had 4 N at 2.05 to 2.16 Å. At a charge of −2, with three unpaired electrons and 93% of the atoms' spin on one Fe, it has 4 N at 2.08 to 2.31 Å, where Sc had 4 N at 2.05 to 2.16 Å. At a charge of 0, with five unpaired electrons and 84% of the atoms' spin on one Fe, it has 4 N at 1.96 to 2.07 Å, where Sc had 4 N at 2.05 to 2.16 Å. At a charge of +1, with four unpaired electrons and 86% of the atoms' spin on one Fe, it has 4 N at 1.87 to 2.02 Å, where Sc had 4 N at 2.05 to 2.16 Å. At a charge of +2, with three unpaired electrons and 88% of the atoms' spin on one Fe, it has 4 N at 1.82 to 1.96 Å, where Sc had 4 N at 2.05 to 2.16 Å.", "These energies put the crystal 197 meV per atom above its competing phases of other formulas, so it is taken as level with them, which narrows the chemical potentials' range or fixes them.", "At a charge of −1 the defect can capture a hole from the valence-band top, which frees 3.02 eV. The atoms then move, by 1.0 amu^½ Å in mass-weighted distance, and give 0.57 eV to phonons, so the emission peaks at 2.45 eV. Of that relaxation, 0.21 eV is the correction for the cell's size, mostly for the ions' polarisation beyond it. The motion and its forces are only those within the cell. By the forces that set off that motion, the phonons' mean energy is 73 meV. That makes the band 0.48 eV wide at half its height in the cold, and 0.51 eV at 300 K. The classical barrier to capture and the Huang–Rhys factor are too sensitive to the small forces that were left on the initial structure to be given. Any error in HSE06's gap passes into these energies. Stiff modes rule the phonons' mean energy, so a Huang–Rhys factor made from it would be a lower bound. This isn't the light of a transition within Fe's own d or f shells, which wasn't calculated. In our tests in GaN, this method's emission peaks were 0.15 to 0.9 eV too low.", "Where Fe has a partly filled d or f shell, its levels are less sure, since r²SCAN misplaces such a shell. That near the valence-band top, and at so high a charge, (+3/+2) may not lie in the gap at all, given the error of the correction for the cell's size. That near the conduction-band bottom, and at so high a charge, (−1/−2) may not lie in the gap at all, given the error of the correction for the cell's size.", "N₂ is taken as no richer than at 1000 K and 1 bar, and all else is at 0 K. With the Fermi level less than 0.48 eV above the valence-band top, or less than 0.65 eV below the conduction-band bottom, its energy is below zero, so it would form until it had pushed the Fermi level back. No growth is in equilibrium with so unstable a crystal. Its own atoms' chemical potentials are on average 0.20 eV higher than those that are used, and one element's may be several times that, which would shift the formation energies, but not the levels.", "At a charge of −3, where it isn't stable, the last carriers may be the band's own, which only so small a cell holds near the defect. The size correction reaches 1.6 eV, so the energy at a charge of −3 is less sure. The level (+3/+2) lies inside r²SCAN's own valence band, and would leave the gap if it moved with that edge to HSE06's. The level (+2/+1) lies inside r²SCAN's own valence band, and would leave the gap if it moved with that edge to HSE06's. The level (−1/−2) lies inside r²SCAN's own conduction band, and would leave the gap if it moved with that edge to HSE06's. Its structure at a charge of +3 isn't described here, and may differ by bonds that are broken or made. Only the nearest neighbours are listed, so longer bonds may be left out. HSE06 often makes so wide a gap too narrow, by a few tenths of an eV or, in the widest, by over 2 eV, so levels may lie further from one edge or both than is given, and one just inside the true gap may be missed. The edges' error also passes into the formation energies of charged states, and of those with a shallow or localised carrier.", "The remaining notes are on the crystal's structure and ground state.", "Another structure of this formula, one from the Materials Project in space group Pna2_1, lies 20 meV per atom below the crystal."]}, "run_times": {"this_property": ["Our DFT code, r²SCAN single point, 9 runs: from 6 s (8 atoms, 90 k-points) to 62 s (64 atoms, 1 k-point, spin-polarised, charged cell) on 4 vCPUs (Intel Xeon), summing to 5.0 min.", "Our DFT code, HSE06 single point with band energies (8 atoms, 64 k-points, bands at 2 k-points): 16 s on 16 vCPUs (AMD EPYC).", "Our DFT code, r²SCAN single point with band energies (8 atoms, 250 k-points, bands at 4 k-points): 10 s on 4 vCPUs (Intel Xeon).", "Our DFT code, r²SCAN DFPT Γ-point phonons, permittivity and Born charges with their ground state (8 atoms, 90 k-points, further k-points of its own for the field's response): 10 s on 16 vCPUs (AMD EPYC).", "pydefect, finite-size charge corrections, 36 runs: 2 to 4 s each on 4 vCPUs (Intel Xeon), summing to 82 s.", "Its runs, timed or not, include those on the perfect crystal, and any on an element, but not those behind its hull of competing phases."]}}